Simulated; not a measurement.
{"formula": "LiSr4B3N6", "space_group": "Im-3m", "property": "large polarons", "method": {"name": "r²SCAN, by Fröhlich's model and Feynman's solution of it, from the band masses, the Born charges and the vibrations at Γ", "program": "dft", "known_error": "In our tests on six simple semiconductors and halides, the electrons' coupling lay within 20% of the value that follows from measurements in five (listed by Devreese, arXiv:cond-mat/0004497) and was half of it in CuCl (whose measured phonon we took from memory), and holes, edges of d or f bands and compounds of Pb, Bi or Po weren't tested."}, "notes": ["Masses are in electron masses, at the polar phonons' energy from each band edge, and α is the Fröhlich coupling. The model leaves out short-range forces, which can trap a carrier whatever its α.", "The remaining notes are on the crystal's structure and ground state.", "The gap in r²SCAN is typically 20 to 30% too narrow, by our tests."], "caution": "Some of these results are doubtful; see the notes after them.", "structure": {"cell": {"a": 7.445}, "sites": [["Li", "2a", 0, 0, 0], ["Sr", "8c", 0.25, 0.25, 0.25], ["B", "6b", 0, 0.5, 0.5], ["N", "12e", 0.3198, 0, 0]], "relaxed_in": "r²SCAN", "starting_structure": "a measured one from the Crystallography Open Database"}, "values": {"electron_frohlich_coupling": 3.66, "electron_polaron_binding_meV": 120, "electron_polaron_mass_m_e": 0.88, "hole_frohlich_coupling": 5.3, "hole_polaron_binding_meV": 178, "hole_polaron_mass_m_e": 3.9, "mean_longitudinal_polar_phonon_meV": 31}, "ground_state": {"method": "r²SCAN", "program": "dft", "energy_above_hull_meV_per_atom": 0, "magnetic_order": "none"}, "notes_on_the_results": {"notes": ["ε∞ is 3.89 and ε₀ is too large to be sure of, and 1/ε∞ − 1/ε₀, as a mean over directions, is 0.258. The longitudinal polar modes that screen most lie between 10 and 49 meV. One mean stands for them only roughly.", "Electrons, at Γ: the conductivity mass is 0.39, and α uses ⟨√m⟩² = 0.39. Summed over the polar modes, α is 3.66, and with a mean phonon of 31 meV the length √(ħ/2mω) is 17.8 Å. The polaron is bound by 120 meV, and its mass is 0.88.", "Holes, at H: the conductivity mass is 0.85, and α uses ⟨√m⟩² = 0.82, over 3 bands. Summed over the polar modes, α is 5.30, and with a mean phonon of 31 meV the length √(ħ/2mω) is 12.3 Å. The polaron is bound by 178 meV, and its mass is 3.9. The bands' mixing, which is left out, would make the polaron heavier.", "The lowest vibration at Γ, at 5i cm⁻¹, is too near zero to tell whether the crystal would distort."]}, "run_times": {"this_property": ["r²SCAN DFPT Γ-point phonons, permittivity and Born charges with their ground state (14 atoms, 4×4×4 k-mesh, further k-points of its own for the field's response): 33 s on 16 vCPUs (AMD EPYC).", "r²SCAN single point with band energies, 2 runs (14 atoms, 4×4×4 k-mesh, bands at 49 k-points): 13 to 14 s each on 4 vCPUs (AMD EPYC).", "Together these used 11 vCPU-minutes."]}}